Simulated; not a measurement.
{"step": "CH3CH2CH3* → CH3CH2CH2* + H*", "face": "C54-TiSi₂(111)", "about": "Part of a network of reactions for the thermal atomic layer deposition of TiSi2 on itself. The slab was cut from the crystal at rev-vdW-DF2's lattice (a = 4.805, b = 8.267, c = 8.541 Å), and is 6.9 Å thick, with its lowest 42% of atoms held and Si outermost. In rev-vdW-DF2 it had the lowest surface energy of 26 endings of 9 low-index faces that aren't polar, each in its smallest cell, at chemical potentials midway between those of the film's equilibria with its two neighbouring solids. In rev-vdW-DF2's tests of this slab with Cl, CO and an adatom, a finer k-mesh than the energies' moved an energy of adsorption by up to 0.01 eV (1.1%), a wider cell (where the site was the same) by 0.006 eV (0.5%), and more held layers by 0.04 eV (3.5%), where the percentages are of those energies' mean size. The film is taken to be this form of the crystal, though it may grow in another, or be amorphous.", "method": "Plane-wave PAW DFT in our DFT code. rev-vdW-DF2 made the structures and vibrations, from starts that learned potentials proposed, and r²SCAN+rVV10, optB88-vdW and RPBE are single points on those structures. optB88-vdW is close kin to rev-vdW-DF2, so their agreement shows little, and RPBE has no dispersion, so it binds large fragments too weakly. A star marks what is adsorbed. Each fragment is alone in its cell on a clean face, where a film that grows is crowded and rough. Energies are electronic, with no zero-point energy unless they say so. The slab is Ti24Si48, with its lowest 30 atoms held, in a cell of 1.36 nm² by 25 Å, with a dipole correction. Its k-mesh is 2×2 shifted for structures and 3×3 for energies, which are extrapolated from a Gaussian smearing of 0.2 eV. Each energy had a search for lower electronic states. rev-vdW-DF2's also tested for a magnet, and the other methods have spin only where it found one. Wavenumbers are with the slab held still, so by the reduced mass the stretch of a bond to one of its atoms is too low, by up to about half where that atom is much the lighter. Reactants and products are each at their lowest found, and apart, from runs that aren't among those timed here. Free molecules and solids were relaxed in rev-vdW-DF2 too, in cells and meshes of their own, and each method has one cutoff for them and the slab. Atoms count as bonded within 1.22 times the sum of their covalent radii plus 0.1 Å, and hollows of different stacking aren't told apart.", "search": "The learned potential PET-MAD began 18 scans and 40 guesses with the bonds half made, and refined the lowest, which it also tried at 24 other places. Another learned potential climbed from 32 copies of the lowest tops. DFT tried 4 of the lowest paths, and a lower one may exist. Moves between sites and conformers are taken to be faster than the step. One calculator jumped between all these structures, which is the likely cause of any warning on its trajectory's energy.", "known_errors": ["Against 15 barriers of small molecules on Ru, Rh, Ir and NiAl, derived from measurements (three are those of functionals that match molecular beams, one of them RPBE), the mean absolute error was 0.41 eV (46% of the mean size) in rev-vdW-DF2, 0.50 (55%) in r²SCAN+rVV10, 0.35 (39%) in optB88-vdW and 0.16 (18%) in RPBE. On average rev-vdW-DF2 put the 7 from the gas 0.56 eV (77%) too low, the 5 splittings on the surface 0.29 eV (31%) too low and the 3 recombinations 0.28 eV (22%) too high. In rev-vdW-DF2, 29 differences between them of over 0.2 eV (0.87 on average) were 58% off, and 86% had the right sign. So rev-vdW-DF2 missed our pass mark (0.2 eV and 25%, with differences under 50% off and 85% right in sign). RPBE met it. Trends between faces are barely tested. No measured case had a halogen, a precursor or a large ligand, or was on Mo or a silicide.", "A random 162 steps were searched again on PET-MAD alone, about three times as hard and from another seed. In rev-vdW-DF2 its top was over 0.1 eV lower (about 14% of a typical barrier) in 24, and that much higher in 11. Only 10 of the lower ones were converged saddles that lead to the products, and those were at most 0.5 eV lower.", "As a test of the program alone, VASP made r²SCAN+rVV10 single points on the same structures for 1099 steps of smaller fragments without spin. Its barriers differed from our DFT code's by a mean 0.004 eV (0.6% of their mean size), and by at most 0.03."], "outcome": "The top is a saddle that was converged on DFT's forces, with a negative curvature along its mode. DFT relaxations from its two sides gave the structures before and after it. Those could stop at 0.05 eV/Å, so either may be a shelf and no true minimum.", "top_above_the_reactants_eV": {"rev-vdW-DF2": 1.43, "r²SCAN+rVV10": 1.47, "optB88-vdW": 1.51, "RPBE": 1.68, "range": "0.25 eV, 16% of their mean size (0.08 eV without RPBE)"}, "top_above_the_free_molecule_eV": {"rev-vdW-DF2": 1.13, "r²SCAN+rVV10": 1.18, "optB88-vdW": 1.14, "RPBE": 1.85, "range": "0.72 eV, 54% of their mean size (0.05 eV without RPBE)", "signs": "agree"}, "reaction_energy_eV": {"rev-vdW-DF2": 0.12, "r²SCAN+rVV10": 0.06, "optB88-vdW": 0.2, "RPBE": 0.43, "range": "0.37 eV, 183% of their mean size (0.14 eV without RPBE)", "signs": "agree"}, "rates": {"about": "By transition-state theory, at kT/h over the highest in free energy of the top and the two sides, with no tunnelling, diffusion or count of equivalent paths. Where two fragments meet, a constant is per site, and is to be multiplied by both coverages. The adsorbate's atoms vibrate harmonically on a rigid slab, with imaginary modes and those under 50 cm⁻¹ raised to that, which understates the entropy of what is loosely bound.", "°C": [200, 300, 400], "forward": {"rev-vdW-DF2_zero_point_change_to_the_top_eV": -0.14, "rev-vdW-DF2_prefactor_over_the_top_at_300_°C_per_s": "3.3e+11", "log10_rate_constant_per_s": {"rev-vdW-DF2": [-2.2, 0.2, 1.9], "r²SCAN+rVV10": [-2.7, -0.2, 1.5], "optB88-vdW": [-3.1, -0.5, 1.3], "RPBE": [-4.9, -2.1, 0.0], "range": [2.7, 2.3, 1.9], "range_without_RPBE": [0.9, 0.7, 0.6]}}, "backward": {"rev-vdW-DF2_zero_point_change_to_the_top_eV": -0.03, "rev-vdW-DF2_prefactor_over_the_top_at_300_°C_per_s": "1.5e+13", "log10_rate_constant_per_s": {"rev-vdW-DF2": [-0.5, 1.9, 3.6], "r²SCAN+rVV10": [-1.7, 0.9, 2.8], "optB88-vdW": [-0.6, 1.8, 3.6], "RPBE": [0.1, 2.4, 4.0], "range": [1.8, 1.5, 1.2], "range_without_RPBE": [1.2, 1.0, 0.8]}}, "from_the_gas": {"about": "Of an ideal gas that is trapped at every collision, and then either leaves or takes this step, on 15 sites a nm².", "collisions_per_site_and_s_at_10_Pa": [12000.0, 11000.0, 10000.0], "log10_chance_per_collision": {"rev-vdW-DF2": [-14.5, -12.4, -11.0], "r²SCAN+rVV10": [-15.0, -12.8, -11.3], "optB88-vdW": [-14.6, -12.5, -11.0], "RPBE": [-22.1, -18.7, -16.3], "range": [7.6, 6.3, 5.3], "range_without_RPBE": [0.5, 0.4, 0.3]}}}, "in_rev-vdW-DF2": {"apart": {"CH3CH2CH3*": "no bond to the slab", "CH3CH2CH2*": "C to 1 Si", "H*": "H to 1 Si and 1 Ti"}, "along_the_path": {"before": {"eV_against_the_top_on_the_structures_mesh": -1.43, "parting_C1–H2_Å": 1.1, "bonded": "no bond to the slab"}, "top": {"eV_against_the_top_on_the_structures_mesh": 0.0, "parting_C1–H2_Å": 1.84, "bonded": "C to 1 Ti; H to 1 Si and 1 Ti"}, "after": {"eV_against_the_top_on_the_structures_mesh": -1.1, "parting_C1–H2_Å": 2.7, "bonded": "C to 1 Si; H to 1 Si and 1 Ti"}}, "at_the_top": {"bonds_to_the_slab_Å": {"C1–Ti(s)": [2.59], "H2–Si(s)": [1.66], "H2–Ti(s)": [1.84]}, "own_bonds_Å": {"C1–C5": 1.52, "C5–C8": 1.53}, "bader_charge_e": -0.7, "bader_charges_e": {"C1": -0.25, "C5": 0.06, "C8": 0.03}, "work_function_eV": {"clean": 4.68, "with_it": 4.46}, "d_band_centre_of_the_bonded_atoms_when_clean_eV": 1.13, "largest_move_of_a_slab_atom_Å": 0.15, "wavenumbers_cm-1": "275i 36 54 64 140 189 245 416 478 535 728 875 903 969 1015 1071 1103 1183 1274 1298 1357 1397 1420 1442 1450 1452 2878 2917 2935 2939 2995 3003 3007", "structure_Å": "C1 0.00 0.00 1.72; H2 1.24 -0.51 0.45; H3 0.80 0.70 2.00; H4 -0.96 0.52 1.85; C5 0.10 -1.28 2.53; H6 1.00 -1.86 2.23; H7 -0.75 -1.95 2.32; C8 0.16 -1.00 4.03; H9 0.23 -1.94 4.61; H10 -0.73 -0.46 4.37; H11 1.04 -0.38 4.28; Ti(s) 0.17 0.23 -0.85; Si(s) 2.11 -1.31 -0.72"}}, "notes": ["In RPBE the reactant lies above the free molecule at this structure, so that method's rates here mean little.", "No barrier was sought between the gas and its adsorbed state."], "run_times": ["a search for a fragment's poses with the learned potential PET-MAD (83 atoms): 687 s on 16 vCPUs (AMD EPYC).", "a search for a step's saddles with the learned potential PET-MAD (83 atoms): 1,841 s on 16 vCPUs (AMD EPYC).", "rev-vdW-DF2 search for a saddle and its ends in our DFT code, with the learned potential PET-MAD choosing the steps, 2 runs (83 atoms): 745 to 1,002 s each on 16 vCPUs (AMD EPYC).", "rev-vdW-DF2 relaxation of a slab in our DFT code (72 atoms): 25 s on 16 vCPUs (AMD EPYC).", "rev-vdW-DF2 single point on a slab in our DFT code, with a search for lower electronic states, 3 runs (72 to 83 atoms): 14 to 323 s each on 16 vCPUs (AMD EPYC).", "r²SCAN+rVV10 single point on a slab in our DFT code, with a search for lower electronic states, 2 runs (72 to 83 atoms): 85 to 163 s each on 16 vCPUs (AMD EPYC).", "optB88-vdW single point on a slab in our DFT code, with a search for lower electronic states, 2 runs (72 to 83 atoms): 27 to 34 s each on 16 vCPUs (AMD EPYC).", "RPBE single point on a slab in our DFT code, with a search for lower electronic states, 2 runs (72 to 83 atoms): 19 to 62 s each on 16 vCPUs (AMD EPYC).", "searches for saddles and their ends with a learned potential, and not DFT (83 atoms): 28 s on one shared H100.", "rev-vdW-DF2 force constants of an adsorbate by finite differences in our DFT code, 2 runs (83 atoms): 344 to 534 s each on 16 vCPUs (AMD EPYC)."]}